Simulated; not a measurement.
{"formula": "Nd2O2Se", "space_group": "P-3m1", "property": "orbital make-up of the electronic states", "method": {"name": "r²SCAN, with Löwdin's projections of the states", "program": "our DFT code", "known_error": "In our tests on 61 crystals, our DFT code and VASP agreed within 0.05 eV on a centre and 1 point on a share nine times in ten, but another choice of orbitals often changes a share by 10 to 60% of itself, and typically moves a centre by 0.1 eV, or by 0.3 for an early metal's d and 0.7 for a metal's p."}, "notes": ["Our DFT code projects the states on free atoms' orbitals, made orthogonal by Löwdin's method, and our own script averages over energy, so counts and shares are approximate.", "A shell's centre is the mean energy of the middle 80% of its filled states, over all its element's atoms, and its marks are the means around their 10% and 90% points. Its count includes its share of the bonds, so a formally empty shell has one too.", "What a shell has below the lowest energy that is counted, as in the 2s bands of N, O and F, is left out, so its count can be short.", "Energies are from the valence-band top, and states are counted down to −12 eV. A shell may have gaps between its marks, so its centre is a mean and needn't be a level. Weight in a distant band can pull a mark far out, and the centre too.", "The shares of the highest filled and the lowest empty state are means over any states that are degenerate with them. Those within 0.3 eV can differ, since a flatter band nearby can outweigh that state.", "The rest of the states lies in shells that aren't named, such as most elements' outer s, or in no orbital, as between the atoms. Most metals' empty p shells aren't projected on, so their neighbours' counts and shares take in part of that weight.", "The d shell of Nd is wide enough to take in part of the neighbours' states, so its weight in the filled states can be too high.", "These states are calculated without spin–orbit coupling, which would split Se 4p.", "The remaining notes are on the crystal's structure and ground state.", "Nd is calculated as trivalent, with its 4f electrons held in the core, so their moment and levels are left out. Its PAW file is pslibrary's, regenerated with an added f projector that was set by agreement with VASP.", "The gap in r²SCAN is usually too narrow, but the 4f levels that are left out, above all Pr's and Tb's, can really lie inside a wide gap, and make the real one narrower still."], "caution": "The crystal's structure or ground state is in some doubt; see the notes after the results.", "values": {"filled_shells": {"Nd 5d": {"electrons_per_atom": 1.4, "centre_eV": -2.98, "lower_mark_eV": -5.8, "upper_mark_eV": -1.3}, "O 2p": {"electrons_per_atom": 4.9, "centre_eV": -2.83, "lower_mark_eV": -3.7, "upper_mark_eV": -1.5}, "Se 4p": {"electrons_per_atom": 4.7, "centre_eV": -1.47, "lower_mark_eV": -3.0, "upper_mark_eV": -0.6}}, "shares_within_0.3_eV_of_the_valence_band_top_percent": {"Se 4p": 82, "O 2p": 9, "Nd 5d": 7, "the rest": 2}, "shares_within_0.3_eV_of_the_conduction_band_bottom_percent": {"Nd 5d": 86, "O 2p": 9, "Se 4p": 1, "the rest": 4}, "shares_of_the_highest_filled_state_percent": {"Se 4p": 86, "O 2p": 10, "Nd 5d": 3, "the rest": 2}, "shares_of_the_lowest_empty_state_percent": {"Nd 5d": 90, "O 2p": 6, "the rest": 4}}, "structure": {"cell": {"a": 4.005, "c": 7.042}, "sites": [["Nd", "2d", "1/3", "2/3", 0.2885], ["O", "2d", "1/3", "2/3", 0.6255], ["Se", "1a", 0, 0, 0]], "relaxed_in": "r²SCAN", "starting_structure": "a measured one from the Crystallography Open Database"}, "ground_state": {"method": "r²SCAN", "program": "our DFT code", "energy_above_hull_meV_per_atom": 0, "magnetic_order_without_4f_moments": "none"}, "notes_on_the_results": {"notes": ["The remaining notes are on the crystal's structure and ground state.", "Learned potentials relaxed some other structures of this formula and put them higher, and DFT didn't calculate them, so one may still be lower."]}, "run_times": {"this_property": ["Our DFT code, r²SCAN single point with density of states (5 atoms, 196 k-points, 2,048-point k-mesh for the density of states): 16 s on 4 vCPUs (AMD EPYC)."]}}